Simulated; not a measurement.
{"formula": "Au3GeBi2", "space_group": "Imm2", "property": "Mössbauer parameters", "of": {"nucleus": "197Au"}, "method": {"name": "r²SCAN", "program": "dft", "known_error": "Those of linear gold(I) were 11 to 38% too small, and those of square-planar gold(III) up to 1.9 mm/s off, most of all where the measured one is near zero."}, "notes": ["Spin–orbit coupling is left out, which can move the gradients at and beside Au and Bi. In our tests it moved some heavy elements' by next to nothing, and Bi's in Bi₂Se₃ by over half.", "Where the asymmetry is near 1, the signs and Vzz's axis say little.", "The line was fitted to shifts from −1.47 to +2.45 mm/s, so one outside that range may be further off."], "values": {"sites": {"Au1": {"isomer_shift_mm_per_s": null, "quadrupole_splitting_mm_per_s": 0.89, "Vzz_1e21_V_per_m2": 7.51, "asymmetry": 0.85, "Vzz_axis": "along c"}, "Au2": {"isomer_shift_mm_per_s": null, "quadrupole_splitting_mm_per_s": -0.87, "Vzz_1e21_V_per_m2": -8.18, "asymmetry": 0.09, "Vzz_axis": "towards a neighbouring Ge"}}}, "structure": {"cell": {"a": 4.028, "b": 15.812, "c": 4.271}, "sites": [["Au", "2a", 0, 0, 0], ["Au", "4d", 0, 0.3708, 0.258], ["Ge", "2b", 0, 0.5, 0.8846], ["Bi", "4d", 0, 0.1791, 0.2739]], "relaxed_in": "r²SCAN", "starting_structure": "a calculated one from the Alexandria database"}, "ground_state": {"method": "r²SCAN", "program": "dft", "energy_above_hull_meV_per_atom": 87, "magnetic_order": "none"}, "notes_on_the_results": {"notes": ["The parameters are for atoms at rest. Velocities are for the γ ray of 77.3 keV. The splitting has the sign of eQVzz, for the ground level's tabulated quadrupole moment Q of +547 mb (Stone, IAEA, INDC(NDS)-0833, 2021). A site's number counts its element's sites in the structure's order.", "At Au1 the isomer shift comes out as +2.39 mm/s.", "At Au2 the isomer shift comes out as +2.92 mm/s.", "By Löwdin's projections in the DFT code, Au1's d orbitals hold 9.65 electrons, and dxy + dx²−y² − (dxz + dyz)/2 − dz² is −0.01, with z along the axis of Vzz; Au2's d orbitals hold 9.65 electrons, and dxy + dx²−y² − (dxz + dyz)/2 − dz² is +0.06, with z along the axis of Vzz. These counts move charge from anions to cations, so they compare only between sites with like neighbours, and to about 0.03 electron. A positive imbalance makes Vzz more positive, but uneven p orbitals, which aren't counted, often outweigh it.", "The isomer shift is against a source in Pt, from the density at the nucleus by a straight line that is fitted to the measured shifts of 12 sites. It misses those by nearly a fifth of their range, so the shift isn't given as a value."]}, "run_times": {"this_property": ["r²SCAN single point with electric field gradients (6 atoms, 3,087 k-points): 3.4 min on 4 vCPUs (Intel Xeon).", "r²SCAN single point with electric field gradients on a coarser k-mesh as a check (6 atoms, 1,600 k-points): 78 s on 4 vCPUs (Intel Xeon).", "r²SCAN single point (6 atoms, 720 k-points): 55 s on 4 vCPUs (AMD EPYC).", "Together these used 22 vCPU-minutes."]}}